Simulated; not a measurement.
{"material": "amorphous Al₀.₈Zr₀.₂O₁.₆ on 4H-SiC", "family": "amorphous insulators on GaN and silicon carbide", "design": {"channel": "4H-SiC", "host": "Al", "guest": "Zr", "share": 0.2, "nitrogen": 0}, "what": "one cell of amorphous Al₀.₈Zr₀.₂O₁.₆", "formula": "Al36Zr9O72", "method": "Quenched from the melt with the learned potential PET-MAD, which also gave the vibrations, and relaxed with its cell in r²SCAN (our DFT code). The gap with vibrations is from one snapshot, so its difference from the gap at rest is noisy. A gap is at Γ. It passes over one filled level for every 20 anions, and up to as many empty ones that are spread over fewer than ten atoms. The number of empty levels that are passed over is 3 in r²SCAN, 1 in HSE06, and in dielectric-dependent PBE0 1 at rest and 0 in the snapshot. So those four gaps may not all end on the same level. With no empty level passed over in each, and the same filled ones, the gaps would be 4.33, 5.54, 7.07 and 7.02 eV. Our DFT code is version 0.2.0, and VASP is version 6.6.1, in our patched build r10. PET-MAD gives forces in two ways, as the gradient of its energy and by a quicker direct prediction, which needn't agree with it. This cell was quenched with the gradient, and the glasses in the method's own check against measurements with the direct forces. The optical permittivity is from r²SCAN in VASP.", "check_against_measurements": {"summary": "Barriers for holes were compared with 18 photoemission values from three groups, mostly of simple oxides on GaN. A change of insulator within one group's values was 0.63 eV off, against 1.03 eV for predicting no change, but among the metal oxides alone it was hardly better than predicting no change. Barriers for electrons failed the same check (1.6 eV off, no better than no change), and oxynitrides, the interface's own dipole and the other properties are unchecked.", "properties": {"barrier for holes": {"bar": "missed, with an error in a change of 0.63 eV, where 0.5 was allowed and predicting no change gives 1.03", "least_change_taken_as_resolved": "0.65 eV"}}, "failed": {"barrier for electrons": "an error in a change of 1.63 eV, against a bar of 0.50 and 1.60 for predicting no change"}}, "known_limit": "Against 12 measured cases on GaN and SiC, ten of this method's conduction edges were within about 0.8 eV, as often high as low. MgO's was about 3 eV too low, and that of an oxide of Al and Ti 1.5 eV too high. So a change in the barrier for electrons between insulators was no better than predicting none.", "caveats": ["By our own rule, a cell is partly crystallised if its cations' strongest Bragg peak is over half a perfect crystal's. Glassy ones have 0.15 to 0.4 of it, and some lie between.", "The hybrid's gaps of these glasses can miss those of real films by about 2 eV either way. Silica's is 9.9 eV against a measured 8.9 (Afanas'ev and Stesmans, 2000), and MgO's barriers on GaN are 2.3 eV for holes and 0.1 for electrons, against a measured 1.2 and 2.8 (Supardan and colleagues, 2019)."], "quench_ps": 13.8, "partly_crystallised": false, "density_g_cm3": 3.534, "optical_permittivity_zz": 3.073, "gap_ev": {"r2scan": 4.759, "hse06": 5.706, "dielectric_dependent_pbe0": 7.222, "dielectric_dependent_pbe0_with_vibrations": 7.019}, "cations": {"Al": {"anions_around": 4.528, "median_bond_angstrom": 1.8}, "Zr": {"anions_around": 6.444, "median_bond_angstrom": 2.116}}, "largest_force_left_ev_angstrom": 0.041, "structure_from_learned_potential": {"lattice_angstrom": [[11.136, 0.0, 0.0], [0.0, 11.136, 0.0], [0.0, 0.0, 11.136]], "sites_fractional": [["O", 0.8723, 0.7961, 0.8805], ["O", 0.7961, 0.3241, 0.8049], ["O", 0.5324, 0.1267, 0.6386], ["O", 0.0507, 0.4886, 0.4302], ["Al", 0.2597, 0.2947, 0.3174], ["O", 0.9646, 0.4021, 0.6412], ["O", 0.4524, 0.9936, 0.1322], ["Al", 0.6384, 0.0335, 0.9057], ["Al", 0.77, 0.4706, 0.8707], ["Al", 0.991, 0.301, 0.2465], ["O", 0.7901, 0.7784, 0.1377], ["Al", 0.247, 0.3384, 0.8041], ["Al", 0.0179, 0.845, 0.8762], ["O", 0.2716, 0.0168, 0.7773], ["Al", 0.5408, 0.7735, 0.4249], ["O", 0.9529, 0.2637, 0.3978], ["Al", 0.0545, 0.4788, 0.0295], ["Al", 0.5083, 0.1971, 0.3091], ["Al", 0.3982, 0.746, 0.6017], ["Al", 0.9344, 0.7695, 0.4747], ["O", 0.2943, 0.2141, 0.8943], ["O", 0.4574, 0.4129, 0.0204], ["O", 0.1386, 0.2651, 0.2323], ["O", 0.7366, 0.0355, 0.7757], ["Al", 0.4753, 0.5026, 0.719], ["Al", 0.1959, 0.6659, 0.7464], ["O", 0.6703, 0.3078, 0.5532], ["O", 0.5376, 0.7599, 0.1507], ["O", 0.1835, 0.4078, 0.9591], ["O", 0.49, 0.317, 0.4035], ["O", 0.5079, 0.8612, 0.5639], ["Al", 0.3795, 0.3361, 0.5217], ["O", 0.2824, 0.4216, 0.4169], ["Zr", 0.223, 0.8184, 0.352], ["Zr", 0.412, 0.1395, 0.7732], ["O", 0.1092, 0.2761, 0.7486], ["Al", 0.7533, 0.7845, 0.9808], ["Al", 0.4127, 0.8446, 0.1023], ["O", 0.4899, 0.6625, 0.7081], ["O", 0.7145, 0.7835, 0.7092], ["O", 0.8011, 0.592, 0.7767], ["O", 0.6469, 0.6727, 0.9429], ["O", 0.4721, 0.458, 0.5707], ["O", 0.3523, 0.8159, 0.9614], ["O", 0.9104, 0.8663, 0.6235], ["Al", 0.3066, 0.0631, 0.4296], ["Zr", 0.1217, 0.9188, 0.6307], ["O", 0.6621, 0.912, 0.0044], ["O", 0.469, 0.0737, 0.4099], ["O", 0.185, 0.639, 0.3336], ["O", 0.052, 0.9783, 0.7985], ["O", 0.6029, 0.2278, 0.1839], ["Zr", 0.5944, 0.303, 0.0147], ["Al", 0.9189, 0.4986, 0.5194], ["Zr", 0.5486, 0.5787, 0.0915], ["O", 0.2716, 0.9401, 0.5176], ["Zr", 0.1329, 0.1113, 0.895], ["O", 0.2073, 0.0502, 0.058], ["O", 0.2745, 0.8043, 0.1722], ["O", 0.1162, 0.8236, 0.9928], ["O", 0.3365, 0.2777, 0.669], ["Al", 0.2267, 0.7091, 0.0373], ["Al", 0.3207, 0.0719, 0.1669], ["O", 0.0559, 0.7433, 0.7505], ["Al", 0.9625, 0.3436, 0.8028], ["O", 0.8995, 0.6465, 0.5686], ["O", 0.984, 0.0148, 0.0194], ["O", 0.944, 0.4606, 0.9144], ["O", 0.7333, 0.14, 0.0123], ["O", 0.8648, 0.1923, 0.5954], ["O", 0.8563, 0.8752, 0.3835], ["O", 0.75, 0.9974, 0.2127], ["O", 0.7311, 0.1566, 0.3624], ["O", 0.3804, 0.737, 0.4359], ["Al", 0.8931, 0.1426, 0.0174], ["Al", 0.904, 0.8077, 0.245], ["Al", 0.3177, 0.499, 0.9603], ["Al", 0.0983, 0.938, 0.1009], ["O", 0.2234, 0.6248, 0.8933], ["O", 0.3539, 0.457, 0.8082], ["Al", 0.7667, 0.9245, 0.6641], ["Al", 0.7431, 0.1518, 0.1961], ["O", 0.7967, 0.4358, 0.4328], ["Al", 0.0506, 0.5764, 0.2631], ["O", 0.3678, 0.2104, 0.2308], ["Al", 0.645, 0.6543, 0.7773], ["O", 0.2547, 0.0026, 0.2951], ["O", 0.6101, 0.4865, 0.7965], ["O", 0.3663, 0.607, 0.0674], ["Al", 0.1968, 0.5464, 0.4622], ["Zr", 0.6094, 0.4707, 0.4288], ["O", 0.9901, 0.4455, 0.1806], ["Al", 0.3614, 0.8909, 0.8294], ["O", 0.2344, 0.5987, 0.6076], ["O", 0.5824, 0.5086, 0.2484], ["Zr", 0.7074, 0.2105, 0.6939], ["O", 0.6132, 0.642, 0.4613], ["O", 0.8873, 0.2129, 0.1624], ["O", 0.0784, 0.0769, 0.5722], ["O", 0.7037, 0.9956, 0.5344], ["Al", 0.6514, 0.8772, 0.1705], ["O", 0.9411, 0.6762, 0.3239], ["O", 0.089, 0.8088, 0.4836], ["O", 0.7003, 0.442, 0.0164], ["Al", 0.7991, 0.2683, 0.4602], ["O", 0.5699, 0.1956, 0.8643], ["Al", 0.8774, 0.7185, 0.7166], ["Al", 0.5454, 0.0106, 0.5356], ["O", 0.1086, 0.6108, 0.1056], ["O", 0.292, 0.7979, 0.7135], ["O", 0.2592, 0.2104, 0.458], ["Zr", 0.0439, 0.2447, 0.5579], ["O", 0.4938, 0.9785, 0.8374], ["O", 0.0472, 0.8738, 0.2312], ["O", 0.6154, 0.8799, 0.3363], ["O", 0.9822, 0.219, 0.9145], ["Al", 0.7417, 0.9833, 0.3768]]}, "structure_after_r2scan": {"lattice_angstrom": [[10.961, -0.118, -0.105], [-0.118, 11.582, 0.027], [-0.105, 0.027, 10.899]], "sites_fractional": [["O", 0.8696, 0.8003, 0.882], ["O", 0.7903, 0.3262, 0.8063], ["O", 0.5293, 0.1168, 0.6347], ["O", 0.0475, 0.5015, 0.4314], ["Al", 0.2736, 0.2877, 0.313], ["O", 0.9674, 0.4007, 0.6441], ["O", 0.4738, 0.9664, 0.142], ["Al", 0.6434, 0.0335, 0.9074], ["Al", 0.7743, 0.4715, 0.8686], ["Al", 0.9946, 0.3037, 0.2465], ["O", 0.7903, 0.7957, 0.1401], ["Al", 0.2476, 0.3359, 0.8104], ["Al", 0.019, 0.8423, 0.8753], ["O", 0.2688, 0.0189, 0.7712], ["Al", 0.5421, 0.7643, 0.4341], ["O", 0.9479, 0.2753, 0.3989], ["Al", 0.0545, 0.4773, 0.0319], ["Al", 0.5284, 0.2039, 0.3124], ["Al", 0.3911, 0.7413, 0.6061], ["Al", 0.9374, 0.7622, 0.4754], ["O", 0.2966, 0.2139, 0.8976], ["O", 0.4537, 0.425, 0.0184], ["O", 0.1432, 0.2685, 0.2294], ["O", 0.7343, 0.0321, 0.771], ["Al", 0.4699, 0.5045, 0.7174], ["Al", 0.1935, 0.6743, 0.744], ["O", 0.6599, 0.3087, 0.5598], ["O", 0.5425, 0.7526, 0.1487], ["O", 0.1831, 0.4088, 0.9614], ["O", 0.4742, 0.3226, 0.3913], ["O", 0.5085, 0.8575, 0.5697], ["Al", 0.3748, 0.3342, 0.5222], ["O", 0.2672, 0.4128, 0.4243], ["Zr", 0.223, 0.8166, 0.354], ["Zr", 0.4097, 0.1412, 0.7696], ["O", 0.1092, 0.271, 0.7481], ["Al", 0.7493, 0.7893, 0.9832], ["Al", 0.4141, 0.8271, 0.1], ["O", 0.4862, 0.6583, 0.7094], ["O", 0.7122, 0.7805, 0.7066], ["O", 0.8013, 0.596, 0.7813], ["O", 0.6451, 0.6766, 0.9439], ["O", 0.4658, 0.4575, 0.5681], ["O", 0.3518, 0.8118, 0.955], ["O", 0.9086, 0.8632, 0.6226], ["Al", 0.3121, 0.0639, 0.4176], ["Zr", 0.1213, 0.9266, 0.6283], ["O", 0.6602, 0.9114, 0.0007], ["O", 0.4777, 0.0719, 0.4027], ["O", 0.1892, 0.6399, 0.3341], ["O", 0.0515, 0.9749, 0.8039], ["O", 0.5905, 0.2267, 0.155], ["Zr", 0.5876, 0.3196, 0.9994], ["Al", 0.9207, 0.501, 0.5275], ["Zr", 0.5507, 0.5814, 0.0913], ["O", 0.2714, 0.9472, 0.511], ["Zr", 0.1349, 0.108, 0.8997], ["O", 0.2388, 0.0325, 0.044], ["O", 0.2729, 0.8008, 0.1696], ["O", 0.1133, 0.8226, 0.9983], ["O", 0.3393, 0.2796, 0.6723], ["Al", 0.2195, 0.7061, 0.0362], ["Al", 0.3479, 0.0573, 0.1629], ["O", 0.0525, 0.7448, 0.7518], ["Al", 0.9611, 0.3384, 0.8052], ["O", 0.9009, 0.6453, 0.5722], ["O", 0.0113, 0.0307, 0.0389], ["O", 0.9441, 0.4546, 0.9134], ["O", 0.7412, 0.1271, 0.0105], ["O", 0.8596, 0.1981, 0.5934], ["O", 0.865, 0.8676, 0.3814], ["O", 0.7292, 0.0126, 0.2303], ["O", 0.6996, 0.2064, 0.3473], ["O", 0.3803, 0.7373, 0.4376], ["Al", 0.9018, 0.1391, 0.0253], ["Al", 0.9124, 0.8035, 0.2418], ["Al", 0.3131, 0.5063, 0.9576], ["Al", 0.1236, 0.935, 0.1095], ["O", 0.2166, 0.6243, 0.8909], ["O", 0.3456, 0.4597, 0.8044], ["Al", 0.7652, 0.9202, 0.6654], ["Al", 0.7344, 0.1599, 0.1893], ["O", 0.7925, 0.4418, 0.4439], ["Al", 0.0486, 0.5752, 0.2674], ["O", 0.3755, 0.193, 0.2298], ["Al", 0.6436, 0.6534, 0.7786], ["O", 0.2598, 0.9943, 0.2826], ["O", 0.6073, 0.4888, 0.7983], ["O", 0.3638, 0.6111, 0.0672], ["Al", 0.2016, 0.546, 0.462], ["Zr", 0.6048, 0.473, 0.4316], ["O", 0.9919, 0.4443, 0.184], ["Al", 0.3591, 0.8996, 0.8308], ["O", 0.2448, 0.6132, 0.6053], ["O", 0.5822, 0.5106, 0.2509], ["Zr", 0.702, 0.208, 0.6953], ["O", 0.6123, 0.6369, 0.4707], ["O", 0.8865, 0.2143, 0.1654], ["O", 0.0714, 0.0769, 0.5693], ["O", 0.7057, 0.9928, 0.5286], ["Al", 0.6344, 0.8901, 0.1678], ["O", 0.9413, 0.676, 0.3215], ["O", 0.0929, 0.8056, 0.49], ["O", 0.7027, 0.4498, 0.0178], ["Al", 0.7906, 0.2826, 0.4596], ["O", 0.5725, 0.2024, 0.8558], ["Al", 0.8749, 0.7201, 0.7179], ["Al", 0.5427, 0.0025, 0.5331], ["O", 0.1027, 0.6095, 0.1045], ["O", 0.2893, 0.8053, 0.7138], ["O", 0.2665, 0.2035, 0.455], ["Zr", 0.0402, 0.2404, 0.5596], ["O", 0.4894, 0.9909, 0.8481], ["O", 0.0576, 0.8687, 0.2359], ["O", 0.6149, 0.8618, 0.3387], ["O", 0.9813, 0.2137, 0.9129], ["Al", 0.7402, 0.9528, 0.3786]]}, "run_times": ["r²SCAN and HSE06 on the channel's crystal in our DFT code (8 atoms): 8 s on 16 vCPUs (Intel Xeon).", "melt and quench of the insulator on the channel with PET-MAD, 10 runs (284 atoms): 899 to 1,147 s each on 16 vCPUs (AMD EPYC, Intel Xeon).", "r²SCAN relaxation of the stack in our DFT code, 10 runs (380 atoms): 129 to 370 s each on 16 vCPUs (AMD EPYC, Intel Xeon).", "melt, quench and vibrations of the glass with PET-MAD, on its energy's gradient, 6 runs (117 atoms): 4,792 to 5,523 s each on 4 vCPUs (AMD EPYC).", "r²SCAN relaxation of the glass in our DFT code, 6 runs (117 atoms): 91 to 323 s each on 16 vCPUs (AMD EPYC, Intel Xeon).", "levels of the glass in our DFT code, once with HSE06 and twice with dielectric-dependent PBE0, 6 runs (117 atoms): 148 to 467 s each on 16 vCPUs (AMD EPYC, Intel Xeon)."]}